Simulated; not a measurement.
{"formula": "CsLiCeCl6", "space_group": "P-31c", "property": "orbital make-up of the electronic states", "method": {"name": "r²SCAN+rVV10, with Löwdin's projections of the states", "program": "our DFT code", "known_error": "In our tests on 61 crystals, our DFT code and VASP agreed within 0.05 eV on a centre and 1 point on a share nine times in ten, but another choice of orbitals often changes a share by 10 to 60% of itself, and typically moves a centre by 0.1 eV, or by 0.3 for an early metal's d and 0.7 for a metal's p."}, "notes": ["Our DFT code projects the states on free atoms' orbitals, made orthogonal by Löwdin's method, and our own script averages over energy, so counts and shares are approximate.", "A shell's centre is the mean energy of the middle 80% of its filled states, over all its element's atoms, and its marks are the means around their 10% and 90% points. Its count includes its share of the bonds, so a formally empty shell has one too.", "Energies are from the valence-band top, and states are counted down to −12 eV, or −17 for Cs 5p, Ce 5d and Cl 3p. A shell may have gaps between its marks, so its centre is a mean and needn't be a level. Weight in a distant band can pull a mark far out, and the centre too.", "The shares of the highest filled and the lowest empty state are means over any states that are degenerate with them. Those within 0.3 eV can differ, since a flatter band nearby can outweigh that state.", "The rest of the states lies in shells that aren't named, such as most elements' outer s, or in no orbital, as between the atoms. Most metals' empty p shells aren't projected on, so their neighbours' counts and shares take in part of that weight.", "The empty d shell of Cs isn't projected on, so the other atoms' shares take in part of that weight.", "The d shell of Ce is wide enough to take in part of the neighbours' states, so its weight in the filled states can be too high.", "These states are calculated without spin–orbit coupling, which would split Ce 4f and Cs 5p.", "The remaining notes are on the crystal's structure and ground state.", "The gap of a halide in r²SCAN+rVV10 is typically 25 to 35% too narrow, by our tests."], "structure": {"cell": {"a": 6.698, "c": 15.491}, "sites": [["Cs", "2b", 0, 0, 0], ["Li", "2c", "1/3", "2/3", 0.25], ["Ce", "2d", "2/3", "1/3", 0.25], ["Cl", "12i", 0.0068, 0.3723, 0.1534]], "relaxed_in": "r²SCAN+rVV10", "starting_structure": "a calculated one from the Alexandria database"}, "values": {"filled_shells": {"Cs 5p": {"electrons_per_atom": 6.0, "centre_eV": -5.54, "lower_mark_eV": -5.6, "upper_mark_eV": -5.3}, "Ce 5d": {"electrons_per_atom": 2.0, "centre_eV": null, "lower_mark_eV": null, "upper_mark_eV": -0.9}, "Ce 4f": {"electrons_per_atom": 0.9, "centre_eV": -0.53, "lower_mark_eV": -1.1, "upper_mark_eV": -0.2}, "Cl 3p": {"electrons_per_atom": 5.5, "centre_eV": -0.88, "lower_mark_eV": -1.9, "upper_mark_eV": -0.1}}, "shares_within_0.3_eV_of_the_valence_band_top_percent": {"Cl 3p": 97, "Ce 4f": 2, "the rest": 1}, "shares_within_0.3_eV_of_the_conduction_band_bottom_percent": {"Ce 4f": 97, "Cl 3p": 3}, "shares_of_the_highest_filled_state_percent": {"Cl 3p": 96, "Ce 4f": 2, "the rest": 1}, "shares_of_the_lowest_empty_state_percent": {"Ce 4f": 100}}, "ground_state": {"method": "r²SCAN+rVV10", "program": "our DFT code", "energy_above_hull_meV_per_atom": 47, "magnetic_order": "none"}, "notes_on_the_results": {"notes": ["Part of Ce 5d lies far down, among the s bands, which pull its lower mark down to −13.2 eV, and can pull its centre too, which comes out at −3.32 eV, so neither is given as a value.", "The highest energy at which Cs 5p holds most of the states is −5.51 eV, and the next band begins 3.40 eV above that."]}, "run_times": {"this_property": ["Our DFT code, r²SCAN+rVV10 single point with density of states (18 atoms, 75 k-points, 400-point k-mesh for the density of states): 31 s on 16 vCPUs (AMD EPYC)."]}}